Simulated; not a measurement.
{"fragment": "CH3N(CH2)CH3", "formula": "C3H8N", "face": "η₂-CuAl(001)", "about": "Part of a network of reactions for the thermal atomic layer deposition of CuAl on itself. The slab was cut from the crystal at rev-vdW-DF2's lattice (a = 12.064, b = 4.085, c = 6.914 Å), and is 11.3 Å thick, with its lowest 70% of atoms held and Al and Cu outermost. That cell is monoclinic, with β = 124.9°. In rev-vdW-DF2 it had the lowest surface energy of 43 endings of 6 low-index faces that aren't polar, each in its smallest cell, at chemical potentials midway between those of the film's equilibria with its two neighbouring solids. In rev-vdW-DF2's tests of this slab with Cl, CO and an adatom, a finer k-mesh than the energies' moved an energy of adsorption by up to 0.02 eV (1.6%), a wider cell (where the site was the same) by 0.01 eV (1.1%), and more held layers by 0.05 eV (3.6%), where the percentages are of those energies' mean size. The film is taken to be this form of the crystal, though it may grow in another, or be amorphous.", "method": "Plane-wave PAW DFT. rev-vdW-DF2 made the structures and vibrations, from starts that learned potentials proposed, and r²SCAN+rVV10, optB88-vdW and RPBE are single points on those structures. optB88-vdW is close kin to rev-vdW-DF2, so their agreement shows little, and RPBE has no dispersion, so it binds large fragments too weakly. A star marks what is adsorbed. Each fragment is alone in its cell on a clean face, where a film that grows is crowded and rough. Energies are electronic, with no zero-point energy unless they say so. The slab is Al60Cu55, with its lowest 80 atoms held, in a cell of 1.23 nm² by 27.5 Å, with a dipole correction. Its k-mesh is 2×2 shifted for structures and 3×3 shifted for energies, which are extrapolated from a Gaussian smearing of 0.2 eV. Each energy had a search for lower electronic states. rev-vdW-DF2's also tested for a magnet, and the other methods have spin only where it found one. Free molecules and solids were relaxed in rev-vdW-DF2 too, in cells and meshes of their own, and each method has one cutoff for them and the slab. Atoms count as bonded within 1.22 times the sum of their covalent radii plus 0.1 Å, and hollows of different stacking aren't told apart. Wavenumbers are with the slab held still, so by the reduced mass the stretch of a bond to one of its atoms is too low, by up to about half where that atom is much the lighter.", "search": "The learned potential PET-MAD relaxed 112 starts, which were made by docking it at random sites. It then tried 64 changes to the lowest. Another learned potential relaxed 144 more starts. DFT relaxed 2 of the proposed structures.", "known_errors": ["Against 9 binding energies of H, O and small molecules on Ru, Rh and Ir, derived from measurements, the mean absolute error was 0.33 eV (29% of the mean size) in rev-vdW-DF2, 0.49 (43%) in r²SCAN+rVV10, 0.33 (29%) in optB88-vdW and 0.29 (25%) in RPBE. In rev-vdW-DF2, all of them were too strong. RPBE's error is mostly that of NH₃ and two alkanes, which it binds too weakly or not at all. In rev-vdW-DF2, 7 differences between them of over 0.2 eV (0.61 on average) were 25% off, and 100% had the right sign. So rev-vdW-DF2 missed our pass mark (0.2 eV and 25%, with differences under 50% off and 85% right in sign). Trends between faces are barely tested. No measured case had a halogen, a precursor or a large ligand, or was on Mo or a compound.", "A random 75 early fragments were searched again, about three times as hard and from another seed. In rev-vdW-DF2 that found a state over 0.1 eV lower (3% of a mean formation energy) in 6 of them, by at most 0.8 eV. The larger ones among them had had about 50 to 65 starts on PET-MAD, where later ones have 112."], "formation_energy_eV": {"reaction": "3 CH4(g) + NH3(g) → CH3N(CH2)CH3* + 3.5 H2(g)", "rev-vdW-DF2": 1.54, "r²SCAN+rVV10": 1.82, "optB88-vdW": 1.4, "RPBE": 2.98, "range": "1.58 eV, 82% of their mean size (0.42 eV without RPBE)", "signs": "agree"}, "in_rev-vdW-DF2": {"bonded": "C to 1 Al; N to 1 Al", "bonds_to_the_slab_Å": {"C1–Al(s)": [2.06], "N4–Al(s)": [2.12]}, "own_bonds_Å": {"C1–N4": 1.52, "N4–C5": 1.48, "N4–C9": 1.49}, "bader_charge_e": -0.83, "bader_charges_e": {"C1": -0.34, "N4": -1.11, "C5": 0.28, "C9": 0.28}, "work_function_eV": {"clean": 4.09, "with_it": 3.48}, "largest_move_of_a_slab_atom_Å": 0.43, "poses_and_their_eV_above_it_on_the_structures_mesh": [["C to 1 Al; N to 1 Al", 0.0], ["C to 1 Cu; N to 1 Al", 0.66]], "structure_Å": "C1 0.00 0.00 2.00; H2 -0.46 1.00 2.05; H3 -0.30 -0.53 2.93; N4 1.50 0.20 2.07; C5 2.12 -1.01 2.67; H6 1.81 -1.10 3.72; H7 1.78 -1.90 2.12; H8 3.22 -0.93 2.61; C9 1.82 1.35 2.96; H10 1.40 2.27 2.53; H11 1.38 1.18 3.96; H12 2.91 1.47 3.04; Al(s) -0.77 -0.84 0.29; Al(s) 2.31 0.63 0.16"}, "run_times": ["a search for a fragment's poses with the learned potential PET-MAD (127 atoms): 682 s on 16 vCPUs (AMD EPYC).", "relaxations with a learned potential, and not DFT (127 atoms): 32 s on one shared H100.", "rev-vdW-DF2 relaxation of a slab, 3 runs (115 to 127 atoms): 95 to 115 s each on 16 vCPUs (AMD EPYC, Intel Xeon).", "rev-vdW-DF2 single point on a slab, with a search for lower electronic states, 3 runs (115 to 127 atoms): 61 to 696 s each on 16 vCPUs (AMD EPYC, Intel Xeon).", "r²SCAN+rVV10 single point on a slab, with a search for lower electronic states, 2 runs (115 to 127 atoms): 171 to 259 s each on 16 vCPUs (AMD EPYC, Intel Xeon).", "optB88-vdW single point on a slab, with a search for lower electronic states, 2 runs (115 to 127 atoms): 76 to 266 s each on 16 vCPUs (AMD EPYC, Intel Xeon).", "RPBE single point on a slab, with a search for lower electronic states, 2 runs (115 to 127 atoms): 43 to 165 s each on 16 vCPUs (AMD EPYC, Intel Xeon).", "rev-vdW-DF2 force constants of an adsorbate by finite differences in the DFT code, 2 runs (127 atoms): 646 to 1,534 s each on 16 vCPUs (AMD EPYC, Intel Xeon)."]}